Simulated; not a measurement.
{"formula": "KMn(HCO2)3", "space_group": "C2/c", "property": "magnetic ground state among collinear orders", "method": {"name": "r²SCAN+U (U = 1.7 eV on Mn)", "program": "dft", "known_error": "On oxides and halides with a U in our tests, it told rightly whether a magnet has a net moment or is an antiferromagnet in 158 of 184, missed measured ordered moments by 0.3 μB on average, and gave an order to 10 of 11 that really have none. Its competing phases and elements may have used any of our builds. Put on one zero, their energies agreed within 0.13 meV per atom in nine of ten, but about one magnetic run in fifty ended in another state."}, "notes": ["The moments are spins alone, and a site's is that within a sphere whose radius is about 0.4 of its atom's shortest bond.", "In our tests on oxides of divalent Mn or Ni, the gap in r²SCAN with a U was mostly too narrow, by up to 1.8 eV."], "caution": "Some of these results are doubtful; see the notes after them.", "structure": {"cell": {"a": 10.818, "b": 9.128, "c": 7.005, "beta": 93.98}, "sites": [["K", "4e", 0, 0.0985, 0.25], ["Mn", "4c", 0.25, 0.25, 0], ["H", "4e", 0, 0.624, 0.25], ["H", "8f", 0.1212, 0.4397, 0.4869], ["C", "4e", 0, 0.7452, 0.25], ["C", "8f", 0.1807, 0.4367, 0.3648], ["O", "8f", 0.0627, 0.1911, 0.8828], ["O", "8f", 0.1661, 0.3292, 0.254], ["O", "8f", 0.2449, 0.0409, 0.1508]], "relaxed_in": "r²SCAN+U (U = 1.7 eV on Mn)", "starting_structure": "a calculated one from the Open Quantum Materials Database"}, "values": {"magnetic_order": "antiferromagnetic", "kind_of_order_is_decided_in_this_method": true, "net_moment_μB_per_formula_unit": 0.0, "site_moments_μB": {"Mn": [4.29, -4.29]}, "list_of_orders": [{"order": "the ground state's order (spins opposed in all of the Mn–Mn pairs at 5.75 Å, all at 6.24 Å and none at 7.08 Å)", "energy_meV_per_magnetic_atom": -1.2}, {"order": "spins opposed in half of the Mn–Mn pairs at 5.75 Å, all at 6.24 Å and half at 7.08 Å", "energy_meV_per_magnetic_atom": -1.0}, {"order": "spins opposed in none of the Mn–Mn pairs at 5.75 Å, all at 6.24 Å and all at 7.08 Å", "energy_meV_per_magnetic_atom": -0.8}, {"order": "spins opposed in half of the Mn–Mn pairs at 5.75 Å, half at 6.24 Å and none at 7.08 Å", "energy_meV_per_magnetic_atom": -0.6}, {"order": "parallel spins", "energy_meV_per_magnetic_atom": 0}]}, "ground_state": {"method": "r²SCAN+U", "program": "dft", "energy_above_hull_meV_per_atom": 114}, "notes_on_the_results": {"notes": ["By their coarse meshes of k-points, the list's energies can be several meV off.", "Spins are opposed in all of the Mn–Mn pairs at 5.75 Å and in all at 6.24 Å. The spins form alternating (001) layers, 3.5 Å apart.", "This is the lowest state found from eight collinear starts. The list's distances and energies, per Mn, are from rougher runs with fewer k-points, on the structure relaxed from parallel spins. With the full k-points, and relaxed only where that promised a gain, this state lies 1.2 meV per Mn below parallel spins. Relaxing this order promised next to no gain, so its structure is the one to which the parallel start relaxed. The list leaves out further states, from −0.6 up."]}}